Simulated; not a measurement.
{"material": "amorphous Al₇₅Ba₂₀Si₅ oxide", "family": "optical oxide films and glasses", "design": {"base": "Al", "second": "Ba", "second_percent": 20, "third": "Si", "third_percent": 5, "fourth": null, "fourth_percent": 0}, "nominal_atomic_percent": {"Al": 30.93, "Ba": 8.25, "O": 58.76, "Si": 2.06}, "method": "One cell of this glass, which learned potentials quenched from the melt and DFT then relaxed. One cell's values scatter about the glass's. Springs kept the hot anions from pairing. So fast a quench leaves more disorder than a real glass has, and the composition may really crystallise or unmix. VASP then calculated the cells in r²SCAN+rVV10 at one k-point, without spin. A cell counts as relaxed if no force is over 0.15 eV/Å. A learned potential proposes how the ions follow a strain or a field, and directions in which it slides are pinned. That can leave one cell's modulus a fifth too high. The moduli are Voigt's averages, an upper bound. Neighbours are counted within 1.32 times the cation's usual distance to its three nearest anions, and their means are over the cations. The mean bond length averages each kind of bond's median. The formation energy is from the elements' crystals and molecules, whose runs had their own cutoff and k-meshes, with no correction. The electrons' responses are plain r²SCAN's. The spectrum is of independent electrons on a finer mesh, with the empty bands raised by HSE06's shift. Tauc's line is fitted where α is 30,000 to 200,000 per cm, and no gap is given where it ends well below the cells' lowest transitions. The index is at 633 nm, from ε∞ in a finite field, with that spectrum's dispersion.", "check_against_measurements": {"summary": "Against measurements on dense films and bulk glasses of oxides and oxynitrides, this method's mean error, and its root-mean-square error in a change, were: density 1% low and 5% (45 cases); Young's modulus 18% low and 21% (29 cases); index 1% high and 3% (34 cases); dielectric constant κ 3% low and 37% (76 cases); Tauc gap 13% low and 23% (31 cases, and 1 with no value). Over amorphous materials of all sorts, they were 1% high and 2% for 50 bond lengths, and 1% high and 13% for 53 coordination numbers. No formation energy or thermal conductivity was compared.", "properties": {"density": {"bar": "met", "least_change_taken_as_resolved": "12%"}, "Young's modulus": {"bar": "missed, with an error in a change of 21% (23% among films), against a bar of 11% and 64% for predicting no change", "least_change_taken_as_resolved": "26%"}, "refractive index": {"bar": "missed, with an error in a change of 4.1% among films, against a bar of 3.5% and 19% for predicting no change", "least_change_taken_as_resolved": "7%"}, "dielectric constant κ": {"bar": "missed, with an error in a change of 37% (45% among films), against a bar of 15% and 90% for predicting no change", "least_change_taken_as_resolved": "57%"}, "Tauc gap": {"bar": "missed, with an error in a change of 23%, against a bar of 9% and 39% for predicting no change", "least_change_taken_as_resolved": "26%"}, "mean bond length": {"bar": "missed, with an error in a change of 2.7% among films, against a bar of 2% and 22% for predicting no change", "least_change_taken_as_resolved": "4%"}, "mean coordination number": {"bar": "missed, with an error in a change of 13% (15% among films), against a bar of 10% and 69% for predicting no change", "least_change_taken_as_resolved": "17%"}}}, "atoms_in_the_cell": {"Al": 30, "Ba": 8, "O": 57, "Si": 2}, "density_g_per_cm3": 3.683, "youngs_modulus_gpa": 89.507, "mean_coordination": 4.85, "mean_bond_length_angstrom": 2.064, "formation_energy_ev_per_atom": -3.222, "bulk_modulus_gpa": 72.605, "shear_modulus_gpa": 34.571, "failures": [], "structure_from_the_learned_potential": {"cubic_cell_side_angstrom": 10.921, "positions_angstrom": {"Al": [[10.484, 1.415, 4.343], [10.877, 9.315, 1.663], [5.299, 7.885, 1.091], [9.872, 6.741, 0.422], [5.838, 10.43, 0.598], [1.543, 2.098, 5.975], [1.172, 0.686, 10.87], [8.216, 10.366, 4.51], [3.61, 5.912, 3.212], [4.012, 1.799, 0.126], [3.666, 5.396, 0.666], [1.487, 8.265, 4.06], [7.699, 3.715, 7.444], [3.316, 10.638, 4.986], [7.954, 6.532, 2.872], [10.581, 9.746, 5.546], [6.531, 5.129, 4.423], [2.982, 10.089, 1.816], [7.677, 2.487, 4.721], [2.713, 9.546, 9.375], [0.859, 7.753, 7.642], [1.602, 2.87, 9.138], [5.671, 9.07, 8.794], [1.822, 7.554, 10.751], [10.428, 5.169, 8.693], [5.442, 10.293, 3.437], [5.26, 5.728, 8.68], [0.381, 0.221, 7.78], [8.095, 0.292, 7.22], [2.31, 5.038, 7.238]], "Ba": [[4.914, 1.315, 7.791], [3.672, 2.77, 3.836], [7.333, 4.82, 0.171], [8.841, 1.156, 10.349], [8.148, 7.543, 7.161], [10.652, 5.338, 5.144], [4.144, 7.635, 6.096], [0.533, 4.078, 1.53]], "O": [[10.837, 10.814, 0.807], [9.611, 0.351, 8.159], [3.243, 2.671, 9.75], [7.035, 9.605, 3.583], [9.868, 10.74, 3.896], [5.592, 8.822, 10.553], [7.645, 0.889, 5.456], [4.085, 9.725, 8.356], [1.057, 2.285, 4.124], [6.887, 10.119, 8.06], [1.925, 7.989, 9.034], [9.334, 4.364, 7.583], [5.752, 7.399, 8.205], [8.834, 9.731, 6.058], [10.804, 8.166, 4.729], [7.5, 2.0, 7.827], [2.78, 9.051, 0.211], [4.932, 2.798, 1.279], [3.562, 0.092, 3.272], [9.428, 6.021, 2.001], [4.962, 10.096, 5.154], [6.348, 2.586, 3.566], [2.12, 5.893, 0.091], [5.168, 0.657, 10.402], [0.224, 0.632, 5.888], [0.287, 7.87, 0.568], [1.464, 10.787, 9.313], [7.145, 3.913, 5.677], [1.182, 4.503, 8.571], [3.061, 1.191, 5.863], [4.778, 9.402, 1.896], [3.949, 5.284, 7.666], [7.593, 2.525, 1.143], [5.953, 0.588, 2.091], [4.943, 5.64, 10.426], [6.907, 5.117, 2.704], [1.207, 1.869, 7.752], [3.075, 4.568, 2.159], [1.974, 3.843, 6.003], [2.237, 6.727, 3.827], [7.746, 6.49, 4.649], [2.308, 9.274, 5.202], [2.712, 0.74, 0.85], [8.568, 7.702, 10.64], [4.789, 5.485, 4.45], [10.391, 6.818, 8.1], [6.98, 7.631, 1.69], [9.322, 2.721, 4.229], [4.264, 6.718, 1.777], [1.698, 6.582, 6.641], [9.276, 8.732, 2.045], [0.6, 2.314, 10.502], [1.503, 9.274, 2.559], [0.438, 9.396, 7.175], [6.685, 4.734, 8.437], [7.581, 10.109, 0.536], [10.036, 5.256, 10.409]], "Si": [[6.299, 2.186, 1.985], [8.101, 8.659, 0.954]]}}, "structure_relaxed_by_dft": {"cubic_cell_side_angstrom": 10.905, "positions_angstrom": {"Al": [[10.461, 1.473, 4.387], [10.883, 9.248, 1.598], [5.262, 7.719, 0.931], [9.828, 6.716, 0.415], [5.804, 10.371, 0.574], [1.607, 2.102, 5.978], [1.2, 0.681, 10.842], [8.177, 10.393, 4.504], [3.509, 5.873, 3.262], [4.04, 1.797, 0.109], [3.677, 5.458, 0.734], [1.432, 8.187, 4.038], [7.633, 3.763, 7.484], [3.324, 10.541, 4.956], [7.889, 6.508, 2.88], [10.553, 9.768, 5.523], [6.451, 5.137, 4.455], [2.994, 10.003, 1.777], [7.621, 2.515, 4.776], [2.734, 9.536, 9.325], [0.872, 7.751, 7.587], [1.615, 2.879, 9.125], [5.688, 9.111, 8.748], [1.827, 7.516, 10.665], [10.397, 5.176, 8.679], [5.429, 10.199, 3.369], [5.29, 5.856, 8.775], [0.408, 0.234, 7.758], [8.092, 0.343, 7.211], [2.345, 5.05, 7.273]], "Ba": [[4.916, 1.344, 7.758], [3.68, 2.695, 3.781], [7.356, 4.74, 0.227], [8.831, 1.101, 10.344], [8.189, 7.576, 7.137], [10.68, 5.277, 5.124], [4.171, 7.605, 6.112], [0.54, 4.086, 1.52]], "O": [[10.858, 10.759, 0.771], [9.622, 0.415, 8.118], [3.258, 2.695, 9.74], [7.062, 9.612, 3.516], [9.825, 10.8, 3.911], [5.586, 8.82, 10.479], [7.567, 0.906, 5.478], [4.092, 9.723, 8.282], [1.034, 2.387, 4.165], [6.898, 10.168, 8.05], [1.955, 7.982, 8.963], [9.263, 4.424, 7.571], [5.812, 7.444, 8.158], [8.815, 9.774, 6.054], [10.74, 8.177, 4.732], [7.483, 2.042, 7.842], [2.77, 9.016, 0.167], [5.014, 2.822, 1.211], [3.544, 0.013, 3.245], [9.358, 5.99, 1.991], [4.968, 9.967, 5.092], [6.336, 2.549, 3.577], [2.167, 5.859, 0.029], [5.18, 0.651, 10.354], [0.278, 0.638, 5.863], [0.292, 7.808, 0.511], [1.489, 10.779, 9.279], [7.024, 3.924, 5.727], [1.151, 4.492, 8.537], [3.084, 1.126, 5.814], [4.78, 9.327, 1.82], [3.918, 5.394, 7.86], [7.674, 2.466, 1.225], [5.887, 0.576, 2.062], [5.029, 6.023, 10.589], [6.836, 5.088, 2.737], [1.242, 1.875, 7.735], [3.084, 4.527, 2.145], [2.152, 3.81, 6.053], [2.025, 6.571, 3.789], [7.672, 6.486, 4.661], [2.321, 9.165, 5.159], [2.746, 0.72, 0.834], [8.536, 7.677, 10.604], [4.703, 5.468, 4.493], [10.403, 6.825, 8.1], [6.943, 7.578, 1.661], [9.287, 2.774, 4.366], [4.16, 6.776, 1.899], [1.705, 6.553, 6.609], [9.283, 8.688, 2.008], [0.618, 2.308, 10.485], [1.502, 9.185, 2.527], [0.442, 9.398, 7.146], [6.625, 4.741, 8.545], [7.553, 10.08, 0.546], [10.007, 5.221, 10.398]], "Si": [[6.322, 2.151, 1.993], [8.067, 8.624, 0.953]]}}, "run_times": ["melt and quench on the learned potential PET-MAD-S 1.6 (with VASP's single points, to correct its pressure), 6 runs (97 atoms): 3,511 to 10,864 s each on 4 vCPUs (AMD EPYC, Intel Xeon).", "r²SCAN+rVV10 relaxation in VASP, 6 runs (97 atoms): 221 to 686 s each on 16 vCPUs (AMD EPYC, Intel Xeon).", "r²SCAN response to a field in VASP, 4 runs (97 atoms): 1,077 to 2,407 s each on 16 vCPUs (AMD EPYC).", "r²SCAN+rVV10 force constants in VASP, 4 runs (97 atoms): 405 to 702 s each on 16 vCPUs (AMD EPYC, Intel Xeon).", "r²SCAN+rVV10 elastic constants in VASP, 6 runs (97 atoms): 728 to 1,331 s each on 16 vCPUs (AMD EPYC, Intel Xeon).", "HSE06 levels in VASP, 4 runs (97 atoms): 152 to 298 s each on 16 vCPUs (AMD EPYC).", "r²SCAN optical spectrum in VASP, 4 runs (97 atoms): 348 to 661 s each on 16 vCPUs (AMD EPYC, Intel Xeon)."]}